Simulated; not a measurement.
{"formula": "AgAsTeO6", "space_group": "P-31c", "property": "doping limits", "method": {"name": "r²SCAN supercells of the charged native defects, at one k-point, relaxed in VASP, given their energies by single points in our DFT code, corrected for their size, and set against HSE06's band edges", "program": "VASP 6.6.1 for the supercells' structures, with our DFT code for their energies, our DFT code for the band edges and the permittivity, and pydefect 0.10.1 for the correction", "known_error": "Where two crystals' limits differed by 0.75 eV or more, the one with the lower value had reached the higher measured carrier density in 26 of 26 p-type pairs, mostly against three oxides, and 36 of 47 n-type ones, and in wide gaps the limits can be too hopeful by 0.7 eV or more. Those tests had VASP's energies for the supercells, and not our DFT code's. The cells weren't relaxed again in our DFT code, which would usually change the energies only slightly."}, "notes": ["The limits are from vacancies of Ag, As, Te and O; interstitial Ag, As, Te and O; the antisites O on Ag, O on Te, O on As, Ag on O, Te on O, Te on Ag, Te on As, As on O, As on Ag, Ag on Te and As on Te. Net charges are in brackets, with any spin. With its electrons paired, each is taken at its usual charges, or, if it has none, at growing charges of both signs, up to one that is too great for it, and beyond 4 only as far as its ions' full charges lead. Unpaired electrons are tried where one of those states has a level for them. A listed state needn't be the defect's stable one anywhere in the gap, and at a high charge may include carriers that the host traps beside it. The supercell has 72 atoms, and its images lie 10.0 Å apart. There, at one mean-value k-point, away from Γ, VASP relaxed 138 defect structures with PBEsol, and then, with r²SCAN, each defect's best at each charge that it held. A relaxation stops, often at its first step in the second functional, once it is predicted to gain under 4 meV more in the first or 8 meV in the second, and that gain is counted. One that runs out of steps may have up to 50 meV left. The size correction (after Kumagai and Oba) uses a static permittivity of 6.1 to 10.9 by axis.", "A limit is the Fermi level at which the first of these native defects costs nothing, and says nothing of whether a dopant dissolves or is shallow.", "The remaining notes are on the crystal's structure and ground state.", "r²SCAN puts Cu's and Ag's filled d levels too high, so such a compound's gap is typically 0.8 to 1.5 eV too narrow, and can close."], "structure": {"cell": {"a": 5.023, "c": 10.606}, "sites": [["Ag", "2b", 0, 0, 0], ["As", "2c", "1/3", "2/3", 0.25], ["Te", "2d", "2/3", "1/3", 0.25], ["O", "12i", 0.0135, 0.3848, 0.1504]], "relaxed_in": "r²SCAN", "starting_structure": "a calculated one from the Alexandria database"}, "values": {"host_band_gap_eV": 2.11, "p_type_limit_above_valence_band_eV": 0.44, "n_type_limit_below_conduction_band_eV": 0.41, "growth_for_these_limits": "the one that needs the least gas"}, "ground_state": {"method": "r²SCAN", "program": "our DFT code", "energy_above_hull_meV_per_atom": 0, "magnetic_order": "none"}, "notes_on_the_results": {"notes": ["Aligned by the mean electrostatic potential, HSE06's valence-band top lies 0.94 eV below r²SCAN's, and its conduction-band bottom 0.41 eV above r²SCAN's, whose gap is 0.76 eV with the supercell's settings. These values leave out spin–orbit coupling, which narrows the ground state's gap by 0.05 eV. The chemical potentials are bounded by the crystal's competing phases, calculated in our DFT code with r²SCAN at 0 K, and by O₂ at 1000 K and 1 bar, with free energies from CODATA and the NIST-JANAF tables. Any lower form of its own formula is ignored.", "The formation energies and limits are from single points in our DFT code with r²SCAN, at the same k-point, on the structures that VASP relaxed in that functional. The elements' energies are our DFT code's too, as the chemical potentials are. The structures, the spins and the orbitals that decide which states count are VASP's. So are r²SCAN's own gap and band edges above. For the Te vacancy (3−, spin 1/2) our DFT code didn't reach VASP's electronic state, so the energy is VASP's, plus the two codes' difference at that defect's nearest other charge, if it has one.", "p-type limit: 0.44 eV, counted from the valence-band top into the gap. With the Fermi level there, Te on As (+) costs nothing. This is with chemical potentials, counted from the elements at 0 K, of −0.15 eV for Ag, −2.51 eV for As, −1.69 eV for Te and −0.76 eV for O, in equilibrium with solid AgAsO₃ from the Materials Project, solid Ag₃AsO₄ from the Materials Project and solid As₂Te₃O₁₁ from the Materials Project. By these energies the crystal can't form from O₂ at 1000 K and 1 bar (−1.10 eV for O), so the growth that needs the least of that gas is taken, whether or not it is the best. For p-type doping it is usually the worst.", "In that growth, with the Fermi level at the valence-band top, the formation energies, in the order in which the donors would pin it, are −0.44 eV for Te on As (+), −0.50 eV for Te on Ag (3+), 0.42 eV for As on Ag (2+), 1.82 eV for interstitial Te (3+, spin 1/2), 0.71 eV for Ag on O (+), 2.67 eV for Te on O (3+, spin 1/2), 2.95 eV for As on O (3+), 2.47 eV for interstitial As (2+, spin 1/2), 3.20 eV for Te on O (2+), 3.64 eV for As on O (2+, spin 1/2), 3.74 eV for Te on O (+, spin 1/2) and 4.56 eV for As on O (+). The energy of interstitial Te (2+) isn't given, since its structure may not be the lowest. The energy of interstitial Te (4+) isn't given, since its structure may not be the lowest. The energy of interstitial As (3+) isn't given, since its structure may not be the lowest. The energy of interstitial Ag (+) isn't given, since its structure may not be the lowest. Where a defect costs more at a greater charge, by these energies it never takes that charge with the Fermi level in the gap. For interstitial As (5+) there is only a rough estimate from PBEsol, by which it would pin the Fermi level later. Te on As (+) has 6 O at 1.94 Å, where As had 6 O at 1.85 Å.", "n-type limit: 0.41 eV, counted from the conduction-band bottom into the gap. With the Fermi level there, As on Te (−) costs nothing. This is with chemical potentials, counted from the elements at 0 K, of −0.13 eV for Ag, −2.56 eV for As, −1.65 eV for Te and −0.76 eV for O, in equilibrium with solid Ag₃AsO₄ from the Materials Project, solid As₂Te₃O₁₁ from the Materials Project and solid TeO₂ from the Materials Project. By these energies the crystal can't form from O₂ at 1000 K and 1 bar (−1.10 eV for O), so the growth that needs the least of that gas is taken, whether or not it is the best. For p-type doping it is usually the worst.", "In that growth, with the Fermi level at the conduction-band bottom, the formation energies, in the order in which the acceptors would pin it, are −0.41 eV for As on Te (−), 0.08 eV for the Ag vacancy (−), 3.07 eV for Ag on Te (2−, spin 1/2), 7.72 eV for the As vacancy (5−), 6.36 eV for the As vacancy (4−, spin 1/2), 5.43 eV for the As vacancy (3−, spin 1), 8.78 eV for the Te vacancy (4−), 6.69 eV for O on As (3−), 9.35 eV for O on Te (4−), 5.07 eV for the As vacancy (2−, spin 3/2), 8.04 eV for O on Ag (3−), 8.16 eV for O on Te (3−, spin 1/2), 2.81 eV for Ag on O (−), 2.82 eV for Ag on Te (−), 2.89 eV for interstitial O (−, spin 1/2), 6.30 eV for O on As (2−, spin 1/2), 6.91 eV for the Te vacancy (2−, spin 2), 7.81 eV for O on Te (2−, spin 1), 3.96 eV for O on Ag (−), 5.43 eV for the As vacancy (−, spin 2), 5.74 eV for As on O (−), 6.73 eV for O on As (−, spin 1) and 8.22 eV for O on Te (−, spin 1/2). The energy of interstitial O (2−) isn't given, since its structure may not be the lowest. The energy of the Te vacancy (3−) isn't given, since its structure may not be the lowest. The energy of Te on As (−) isn't given, since its structure may not be the lowest. The energy of the Te vacancy (−) isn't given, since its structure may not be the lowest. Where a defect costs more at a greater charge, by these energies it never takes that charge with the Fermi level in the gap. As on Te (−) has 6 O at 1.85 Å, where Te had 6 O at 1.94 Å.", "The O vacancy (2+), the O vacancy (+), interstitial Te (6+), interstitial Te (5+), O on Ag (+), O on Te (2+), O on Te (+), O on As (+), Ag on O (3+), Ag on O (2+), Te on O (4+), Te on Ag (5+), Te on Ag (4+), As on O (5+), As on O (4+), As on Ag (4+) and As on Ag (3+) are left out, since each doesn't hold that charge here, and takes electrons from the valence band or from distant atoms. The Te vacancy (6−), the Te vacancy (5−), O on Ag (2−), O on Te (6−), O on Te (5−), O on As (5−), O on As (4−), Ag on O (3−), Ag on O (2−), Ag on Te (5−), Ag on Te (3−), Ag on Te (4−), Te on O (2−), Te on O (−), As on O (3−), As on O (2−), As on Te (3−) and As on Te (2−) are left out, since each doesn't hold that charge here, and gives electrons to the conduction band or to distant atoms. Whether a defect holds a charge was tested only in PBEsol or r²SCAN, so a state that is left out might be held with the Fermi level between r²SCAN's band edge and HSE06's. The p-type limit lies beyond r²SCAN's own band edge, so such a state could pin the Fermi level sooner. A hole or an electron in a wide orbital that is made of a band's own states is taken to move with that band's edge from r²SCAN to HSE06. The formation energies above include that change, which is 1.88 eV for interstitial Te (4+), 0.81 eV for O on Ag (3−) and 0.81 eV for Te on As (−)."]}, "run_times": {"this_property": ["Our DFT code, r²SCAN single point (18 atoms, 48 k-points): 11 s on 4 vCPUs (Intel Xeon).", "Our DFT code, HSE06 single point with band energies (18 atoms, 75 k-points, bands at 3 k-points): 97 s on 16 vCPUs (Intel Xeon).", "Our DFT code, r²SCAN single point with band energies (18 atoms, 108 k-points, bands at 4 k-points): 17 s on 4 vCPUs (Intel Xeon).", "Our DFT code, r²SCAN DFPT Γ-point phonons, permittivity and Born charges with their ground state (18 atoms, 108 k-points, further k-points of its own for the field's response): 1.8 min on 16 vCPUs (Intel Xeon).", "pydefect, finite-size charge corrections, 194 runs: 2 to 3 s each on 4 vCPUs (AMD EPYC), summing to 7.9 min.", "Our DFT code, r²SCAN single point, 44 runs (1 k-point): from 21 s (72 atoms, charged cell) to 1.8 min (72 atoms, spin-polarised, charged cell) on 4 vCPUs (Intel Xeon), summing to 37 min.", "Its runs, timed or not, include those on the perfect crystal, and any on an element, but not those behind its hull of competing phases."]}}